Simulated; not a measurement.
{"formula": "Ca2LaAg", "space_group": "P4mm", "property": "plasma frequency and Fermi velocity", "method": {"name": "r²SCAN", "program": "The DFT code and BoltzTraP2 26.3.1", "known_error": "In our tests on 28 metals, its plasma frequencies missed the measured ones by 13% in the median and were mostly too high, most of all in the magnets Fe and FeSn, at 1.7 and 2.6 times the measured."}, "notes": ["BoltzTraP2 interpolated the bands from 909 irreducible k-points. The sums over the Fermi surface are at 300 K, without spin–orbit coupling, averaged over magnetic domains. The plasma frequency is Drude's, unscreened. All electrons are taken to have one mean free path λ, which isn't calculated. Correlations that make electrons heavier are left out.", "These are the figures of the magnetic order that is given, and can change much with that order.", "The remaining notes are on the crystal's structure and ground state.", "r²SCAN can give a metal moments that are too large, or that the real one lacks, and can choose the wrong order."], "caution": "The crystal's structure or ground state is in some doubt; see the notes after the results.", "values": {"plasma_frequency_eV": 2.18, "rms_fermi_velocity_1e5_m_per_s": 2.78, "resistivity_times_mean_free_path_1e-16_ohm_m2": 31.6, "lowest_plasma_frequency_eV": 1.66, "highest_plasma_frequency_eV": 2.4, "resistivity_times_mean_free_path_along_best_axis_1e-16_ohm_m2": 27.5, "resistivity_times_mean_free_path_along_worst_axis_1e-16_ohm_m2": 44.9, "spin_polarisation_of_current_percent": -3}, "structure": {"cell": {"a": 3.779, "c": 9.587}, "sites": [["Ca", "1a", 0, 0, 0], ["Ca", "1b", 0.5, 0.5, 0.3156], ["La", "1a", 0, 0, 0.6183], ["Ag", "1b", 0.5, 0.5, 0.8171]], "relaxed_in": "r²SCAN", "starting_structure": "a calculated one from the Alexandria database"}, "ground_state": {"method": "r²SCAN", "program": "dft", "energy_above_hull_meV_per_atom": 55, "magnetic_order": "ferromagnetic", "kind_of_order_is_decided_in_this_method": false}, "notes_on_the_results": {"notes": ["The plasma frequency is 2.40 eV in the ab plane and 1.66 along c, with a root mean square of 2.18.", "The resistivity times λ is 27.5 × 10⁻¹⁶ Ω m² in the ab plane and 44.9 along c, with a harmonic mean of 31.6.", "The mean plasma frequency is 1.52 eV for the majority spin and 1.57 eV for the minority spin, which add in squares. In these sums the two spins have 0.37 and 0.43 states per eV and atom, with root-mean-square velocities of 2.85 and 2.73 × 10⁵ m/s. With one relaxation time, the current's spin polarisation is 3%, in favour of the minority spin.", "The remaining notes are on the crystal's structure and ground state.", "In its magnetic order, a distortion shifts atoms by up to 0.06 Å, which is averaged out in the structure that is given."]}, "run_times": {"this_property": ["r²SCAN single point with band energies, 8 runs (8 atoms, 800 k-points, spin-polarised): from 2.1 min (bands at 152 k-points) to 6.8 min (bands at 455 k-points) on 16 vCPUs, summing to 35 min.", "BoltzTraP2, band interpolation and Boltzmann transport, 4 runs (8 atoms): from 4 s (11 bands, 56 irreducible k-points) to 6 s (12 bands, 909 irreducible k-points) on 4 vCPUs (AMD EPYC), summing to 20 s.", "Together these used 9.5 vCPU-hours."]}}